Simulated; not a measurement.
{"formula": "C28H18Br4CuF2N2O2", "space_group": "C2", "property": "magnetic ground state among collinear orders", "method": {"name": "r²SCAN+rVV10", "program": "dft", "known_error": "On insulators without a U in our tests, it told rightly whether a magnet has a net moment or is an antiferromagnet in 124 of 135, missed measured ordered moments by 0.4 μB on average, and gave an order to 9 of 22 that really have none. Its competing phases and elements may have used any of our builds. Put on one zero, their energies agreed within 0.13 meV per atom in nine of ten, but about one magnetic run in fifty ended in another state."}, "notes": ["The moments are spins alone, and a site's is that within a sphere whose radius is about 0.4 of its atom's shortest bond.", "Without a U, the gap in r²SCAN+rVV10 of a compound with moments on an open d shell can be several times too narrow."], "caution": "Some of these results are doubtful; see the notes after them.", "values": {"magnetic_order": "ferromagnetic", "kind_of_order_is_decided_in_this_method": false, "net_moment_μB_per_formula_unit": 1.0, "magnetisation_T": 0.018, "site_moments_μB": {"N": 0.05, "Cu": 0.62, "O": 0.07}}, "structure": {"cell": {"a": 14.7, "b": 9.147, "c": 11.233, "beta": 122.2}, "sites": [["N", "4c", 0.0324, -0.0055, 0.8616], ["H", "4c", -0.0033, 0.5947, 0.6436], ["H", "4c", 0.019, 0.9262, 0.3431], ["H", "4c", 0.0442, 0.7455, 0.1186], ["H", "4c", 0.0862, 0.0795, 0.3303], ["H", "4c", 0.0854, 0.3333, 0.4784], ["H", "4c", 0.139, 0.9028, 0.819], ["H", "4c", 0.1816, 0.3557, 0.0299], ["H", "4c", 0.1964, 0.5999, 0.1449], ["H", "4c", 0.2369, 0.4842, 0.5071], ["Cu", "2a", 0, 0.066, 0], ["C", "4c", 0.0534, 0.9719, 0.2851], ["C", "4c", 0.0739, 0.5626, 0.7338], ["C", "4c", 0.0805, 0.4643, 0.8335], ["C", "4c", 0.1253, 0.7669, 0.2062], ["C", "4c", 0.1284, 0.9569, 0.8976], ["C", "4c", 0.1434, 0.877, 0.3021], ["C", "4c", 0.1678, 0.6166, 0.7514], ["C", "4c", 0.1669, 0.3167, 0.5665], ["C", "4c", 0.1782, 0.4279, 0.9509], ["C", "4c", 0.2098, 0.6841, 0.2203], ["C", "4c", 0.1877, 0.2121, 0.6667], ["C", "4c", 0.2261, 0.9851, 0.0298], ["C", "4c", 0.2285, 0.0765, 0.1345], ["C", "4c", 0.2477, 0.8994, 0.4166], ["O", "4c", 0.144, 0.1247, 0.1286], ["Br", "4c", 0.0466, 0.3778, 0.1948], ["Br", "4c", 0.1635, 0.7486, 0.6182], ["F", "4c", 0.1042, 0.1347, 0.6532]], "relaxed_in": "r²SCAN+rVV10", "starting_structure": "a measured one from the Crystallography Open Database"}, "ground_state": {"method": "r²SCAN+rVV10", "program": "dft", "energy_above_hull_meV_per_atom": 310}, "notes_on_the_results": {"notes": ["Its volume ends 6% smaller than in the measured structure from which it began. The calculation leaves out thermal and zero-point expansion.", "The magnetic order is undecided, since the lowest states are too close to rank with confidence. One of them has opposed spins and no net moment, and the values are for another. The spins lie 8.7 Å or more apart and hardly couple, so they would be paramagnetic at all but the lowest temperatures.", "This is the lowest state found from six collinear starts. With the full k-points, and relaxed only where that promised a gain, the best other state, in which the share of Cu–Cu pairs that are opposed is none at 8.66 Å and all at 10.64 Å, lies within 0.1 meV per Cu of it."]}}